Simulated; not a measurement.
{"formula": "SrMg3Cu", "space_group": "Pm-3m", "property": "electric field gradients and quadrupole couplings", "method": {"name": "r²SCAN", "program": "dft", "known_error": "These runs use the DFT code's usual PAW data, as the ground state did."}, "notes": ["The gradients are for atoms at rest. Vzz is the tensor's principal value of largest size. A coupling is the size of eQVzz/h, for the isotope's tabulated quadrupole moment Q (Stone, IAEA, INDC(NDS)-0833, 2021).", "The gradients are those of the magnetic state, whose order, uneven filling of the orbitals or slight distortion can give a site a gradient or an asymmetry that the structure's symmetry forbids. Where it makes a site's atoms differ, the largest is given. An NQR line leaves out the hyperfine field of that order, which would split it.", "The remaining notes are on the crystal's structure and ground state.", "r²SCAN can give a metal moments that are too large, or that the real one lacks, and can choose the wrong order."], "values": {"sites": {"Sr": {"Vzz_1e21_V_per_m2": 0.0}, "Mg": {"Vzz_1e21_V_per_m2": -2.83, "asymmetry": 0.0, "Vzz_axis": "along ⟨100⟩ (towards a neighbouring Cu)", "isotope": "25Mg", "quadrupole_coupling_size_MHz": 13.6, "highest_NQR_line_MHz": 4.08}, "Cu": {"Vzz_1e21_V_per_m2": 0.0}}}, "structure": {"cell": {"a": 5.05}, "sites": [["Sr", "1a", 0, 0, 0], ["Mg", "3c", 0, 0.5, 0.5], ["Cu", "1b", 0.5, 0.5, 0.5]], "relaxed_in": "r²SCAN", "starting_structure": "a calculated one from the Alexandria database"}, "ground_state": {"method": "r²SCAN", "program": "dft", "energy_above_hull_meV_per_atom": 99, "magnetic_order": "ferromagnetic"}, "notes_on_the_results": {"notes": ["Among the atoms of Mg, Vzz lies along 3 different directions."]}, "run_times": {"this_property": ["r²SCAN single point with electric field gradients (5 atoms, 3,456 k-points, spin-polarised): 38 s on 4 vCPUs (Intel Xeon).", "r²SCAN single point with electric field gradients on a coarser k-mesh as a check (5 atoms, 1,458 k-points, spin-polarised): 68 s on 4 vCPUs (Intel Xeon).", "Together these used 7.1 vCPU-minutes."]}}